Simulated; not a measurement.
{"formula": "TiTaZn2", "space_group": "P4/mmm", "property": "optical response and colour of a metal", "method": {"name": "r²SCAN", "program": "dft", "known_error": "In our tests on 21 metals, its reflectance near 633 nm missed the measured one by 4 percentage points in the median, but by 19 to 28 in copper, TiN and AuAl₂, and in an earlier test by 38 in VN."}, "notes": ["The spectrum is that of independent particles, without local fields or spin–orbit coupling. The free electrons' damping isn't calculated, but taken as 0.1 eV. The transitions between bands are smeared by 0.1 eV, and their lifetimes, which would smooth peaks and dips, are left out.", "A reflectance is a flat surface's at normal incidence, and the colour is that of its mirror reflection in daylight. They and ε are means over polarisations. The film is free-standing and has that mean ε, and the sunlight is AM1.5G. The sphere is far smaller than the wavelength, and a value for a range is a mean over photon energy. The dip is the lowest clear local minimum from 390 to 750 nm, and its place is only rough.", "These are the figures of the magnetic order that is given, and can change much with that order. The plasma energy and colour can be far off if the moments are false.", "The lowest plasmon is taken as the first energy at which ε₁ rises through zero with an ε₂ under 2, or under 5 if that zero is sharp. The strongest peak of energy loss can lie far higher. Over 8 eV ε₁ often grazes zero, so the plasmon can be many eV wide, and another zero could have counted. Its energy hasn't been tested against measurement.", "The remaining notes are on the crystal's structure and ground state.", "r²SCAN can give a metal moments that are too large, or that the real one lacks, and can choose the wrong order."], "caution": "The crystal's structure or ground state is in some doubt; see the notes after the results.", "structure": {"cell": {"a": 2.821, "c": 7.81}, "sites": [["Ti", "1a", 0, 0, 0], ["Ta", "1b", 0, 0, 0.5], ["Zn", "2h", 0.5, 0.5, 0.2467]], "relaxed_in": "r²SCAN", "starting_structure": "a calculated one from the Alexandria database"}, "values": {"unscreened_plasma_energy_of_free_electrons_eV": 5.21, "least_unscreened_plasma_energy_over_polarisations_eV": 3.66, "polarisation_of_plasmon_and_onset": "across c", "lowest_plasmon_eV": 16.36, "interband_onset_eV": null, "reflectance_percent": {"450 nm": 49, "550 nm": 50, "633 nm": 49, "650 nm": 50}, "permittivity_at_633_nm": {"ε1": 2.6, "ε2": 18}, "dip_in_reflectance": {"wavelength_nm": 420, "reflectance_percent": 48}, "interband_ε2": {"0.5 eV": 33, "0.75 eV": 27, "1 eV": 21, "1.25 eV": 22, "1.5 eV": 20, "2 eV": 17, "3 eV": 16, "5 eV": 6.0}, "colour_CIELAB": {"L*": 76, "a*": -1, "b*": 0, "C*": 1}, "sunlight_absorbed_by_an_opaque_piece_percent": 43, "daylight_through_a_10_nm_film_percent": 25, "width_of_hyperbolic_range_eV": 0.0, "absorption_of_a_small_sphere_in_water_um2_per_um3": {"400 to 700 nm": 14, "700 to 1350 nm": 6.3}, "mean_interband_ε2_from_800_to_2500_nm": 24}, "ground_state": {"method": "r²SCAN", "program": "dft", "energy_above_hull_meV_per_atom": 69, "magnetic_order": "ferromagnetic", "kind_of_order_is_decided_in_this_method": false}, "notes_on_the_results": {"notes": ["The free electrons' plasma energy is 5.21 eV (5.8 across c and 3.7 along c). The plasmon is given for light polarised across c, where the crystal conducts best. That polarisation's ε₁ first rises through zero at 1.84 eV, but with an ε₂ of 16 that is too damped to count as a plasmon. The lowest zero that is sharp, or has little loss, is the plasmon at 16.36 eV.", "Up to 8 eV, the mean ε₂ of the transitions between bands has a local peak of 11 at 6.5 eV. For light polarised across c, the ε₂ of the transitions between bands is already over 1 at 0.3 eV, the lowest energy that is looked at, so no onset is given. A clear window, in which it stays under 1 just above the plasmon, is looked for only where the plasmon lies under 5 eV.", "At 633 nm, depending on the polarisation, it reflects 48% across c and 51% along c, a contrast of 3 points.", "Between 0.5 and 5 eV, a small sphere of it in water absorbs with its most prominent peak at 4.77 eV, where its cross-section for each volume is 74 μm² per μm³ and ε is −2.1 + 4.9i for the polarisation that absorbs most. The sphere's plasmon needs ε₁ near −3.5 and a small ε₂.", "From 0.68 eV to 1.84 eV, ε₁ is negative for one polarisation and positive for another, and that is the widest of several such stretches. But to count as hyperbolic it has to be larger in size than ε₂ in both, and no such range is 0.05 eV wide. Within that stretch it comes nearest at 0.91 eV, where ε is −28 + 23i across c and 7.2 + 30i along c.", "The remaining notes are on the crystal's structure and ground state.", "The magnetic order is undecided, since the lowest states are too close to rank with confidence."]}, "run_times": {"this_property": ["r²SCAN single point with independent-particle optics (4 atoms, 3,456 k-points, 56 bands, k·p interpolation between the k-points, spin-polarised): 2.5 min on 4 vCPUs (AMD EPYC)."]}}